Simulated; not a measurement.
{"formula": "Ba3SiO5", "space_group": "P-43m", "property": "piezoelectric response", "method": {"name": "r²SCAN, from the Berry phases and stresses of strained cells, the Born charges and the vibrations at Γ, at 0 K", "program": "dft", "known_error": "In our tests of r²SCAN on three crystals like wurtzite, d₃₃ was 2 to 20% from the measured one, and a soft crystal's coefficients, or those whose electrons' and atoms' parts largely cancel, can be much further off."}, "notes": ["The coefficients are the independent ones of one domain, in Voigt's notation, with x along a and y in the plane of a and b. e is for a held strain, and d for a free crystal. Both change sign in the inverted crystal.", "The remaining notes are on the crystal's structure and ground state.", "The gap in r²SCAN is typically 20 to 30% too narrow, by our tests."], "values": {"largest_longitudinal_e_C_per_m2": 0.84, "largest_longitudinal_d_pC_per_N": 11.2, "largest_shear_d_pC_per_N": 19.5, "size_of_hydrostatic_d_pC_per_N": 0.0, "largest_longitudinal_g_mV_m_per_N": 77.4, "largest_thickness_coupling_k2_percent": 3.9, "largest_shear_thickness_coupling_k2_percent": 9.7, "largest_clamped_film_e31f_C_per_m2": 0.8, "largest_harvesting_figure_GPa": 4.6, "e_C_per_m2": {"e14": 0.73}, "d_pC_per_N": {"d14": 19.5}, "elastic_constants_GPa": {"C11": 114, "C12": 65.4, "C44": 37.3}}, "structure": {"cell": {"a": 5.488}, "sites": [["Ba", "3c", 0, 0.5, 0.5], ["Si", "1a", 0, 0, 0], ["O", "1b", 0.5, 0.5, 0.5], ["O", "4e", 0.173, 0.173, 0.173]], "relaxed_in": "r²SCAN", "starting_structure": "a calculated one from the Open Quantum Materials Database"}, "ground_state": {"method": "r²SCAN", "program": "dft", "energy_above_hull_meV_per_atom": 89, "magnetic_order": "none"}, "notes_on_the_results": {"notes": ["The longitudinal e is largest in size along [111], at +0.84 C/m². Of that, −0.45 comes from the electrons with the atoms held, and +1.29 from the atoms' shifts.", "A plate's most nearly longitudinal thickness vibration has a coupling k² of up to 3.9%, with the plate's normal along [111]. Along it, the static permittivity with the cell held is 14.8, and the stiffness against stretching is 131 GPa. A shear thickness vibration's k² is up to 9.7%, with the normal along [110]. Its motion is along (x, y, z) = (0.00, 0.00, 1.00), with an e of 0.73 C/m² in size and a stiffness at zero field of 37.3 GPa. The static permittivity along that normal is 14.8.", "In a film that its substrate holds in the plane, the transverse coefficient e₃₁,f, which is the charge on its faces for a stretch in the plane, is up to 0.80 C/m² in size, with the film's normal along (x, y, z) = (0.53, 0.53, 0.66). With that normal, e₃₁,f is −0.80 C/m² for a stretch along (x, y, z) = (0.71, −0.71, 0.00), against −0.71 for one across that. Of the −0.80, +0.43 comes from the electrons with the atoms held, and −1.23 from the atoms' shifts. The harvesting figure e₃₁,f²/ε is up to 4.6 GPa, with the normal along (x, y, z) = (0.54, 0.54, 0.65), where the film's relative permittivity is 15.5.", "In size, the largest longitudinal d is 11.2 pC/N, along [111]. The largest voltage coefficient g of a plate with electrodes on its faces, which is d over the free crystal's permittivity, both along its normal, is 77.4 mV m/N, along [111]. The largest shear coefficient of any cut is 19.5 pC/N in size, with the field along [001], and the shear in the plane normal to the field. The crystal isn't polar, so an equal pressure on all sides gives no polarisation.", "The remaining notes are on the crystal's structure and ground state.", "The crystal lies 89 meV per atom above another structure of this formula, a measured one (COD 2106454) in space group I4/mcm."]}, "run_times": {"this_property": ["r²SCAN DFPT Γ-point phonons, permittivity and Born charges with their ground state (9 atoms, 54 k-points, further k-points of its own for the field's response): 43 s on 4 vCPUs (AMD EPYC).", "r²SCAN single point with Berry-phase polarisation, 3 runs (9 atoms, 5×5×5 k-mesh): 6 to 10 s each on 4 vCPUs (AMD EPYC), summing to 24 s.", "Together these used 4.5 vCPU-minutes."]}}